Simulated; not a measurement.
{"formula": "Dy2Sn2O7", "space_group": "Fd-3m", "property": "surface energy and band edges", "of": {"face": "(3 3 1)", "terminations": ["DySnO4 (out of Dy3SnO4), with 2 O at 0.63 Å beneath it as cut", "O, with O at 0.09 Å, 2 Dy (out of Dy3SnO4) at 0.39 Å and O at 0.68 Å beneath it as cut"]}, "method": {"name": "r²SCAN on a slab", "program": "our DFT code"}, "notes": ["The cut isn't flat, but goes round some atoms.", "The cut breaks 10.2 Dy–O (2.25 to 2.49 Å) and 7.7 Sn–O (2.05 Å) bonds per nm², for the two new faces together.", "The slab's two sides differ, so its energy and stress are their means, and any pair of numbers is in the order of the terminations.", "The slab is bare and stoichiometric. A learned potential (PET-OMat) chose its cut.", "The values leave out spin–orbit coupling.", "The remaining notes are on the crystal's structure and ground state.", "Dy is calculated as trivalent, with its 4f electrons held in the core, so their moment and levels are left out. Its PAW file is pslibrary's, regenerated with an added f projector that was set by agreement with VASP.", "The gap in r²SCAN is usually too narrow, but the 4f levels that are left out, above all Pr's and Tb's, can really lie inside a wide gap, and make the real one narrower still.", "The ground state's values with spin–orbit coupling are our DFT code's without it, plus the changes that VASP finds in r²SCAN, since our DFT code can't add it with our PAW files that hold 4f electrons in the core."], "caution": "Some of these results are doubtful; see the notes after them.", "values": {"mean_surface_energy_J_per_m2": null, "ionisation_energy_eV": null, "electron_affinity_eV": null}, "structure": {"origin_choice": 2, "cell": {"a": 10.385}, "sites": [["Dy", "16c", 0, 0, 0], ["Sn", "16d", 0.5, 0.5, 0.5], ["O", "8a", 0.125, 0.125, 0.125], ["O", "48f", 0.4119, 0.125, 0.125]], "relaxed_in": "r²SCAN", "starting_structure": "a calculated one from the Materials Project", "slab": {"atoms": 176, "thickness_A": 19.1, "surface_cell": {"a": 7.34, "b": 16.42, "gamma": 77.1}}}, "ground_state": {"method": "r²SCAN", "program": "our DFT code", "energy_above_hull_meV_per_atom": 0, "magnetic_order_without_4f_moments": "none"}, "notes_on_the_results": {"notes": ["As cut, the slab has an electric field inside, from a polar cut or from charge that passes between its sides, and it wasn't relaxed. Another termination of this face needn't have one. Such a field tilts a slab's levels, and makes its energy depend on its thickness. So its figures are unreliable, and none is given as a value."], "on_the_method": {"known_error": "None applies, since it gives no value."}}, "run_times": {"this_property": ["The learned potential PET-OMat, first guess at the structure, which DFT may not use (22 atoms): 9 s on 4 vCPUs (Intel Xeon).", "The learned potential PET-OMat, screening and relaxations of candidate slabs, 6 runs: from 80 s (at most 128 atoms, 1 face) to 5.7 min (at most 128 atoms, 7 faces) on 16 vCPUs, summing to 17 min.", "Our DFT code, r²SCAN relaxation in a fixed cell, 2 runs (6 k-points, cell with vacuum): 60 s (66 atoms, 7 steps) and 3.0 min (110 atoms, 8 steps) on 16 vCPUs (Intel Xeon).", "Our DFT code, r²SCAN single point, 6 runs: from 11 s (22 atoms, 99 k-points) to 20 min (132 atoms, 40 k-points, cell with vacuum) on 16 vCPUs, summing to 28 min.", "Our DFT code, r²SCAN single point, 7 runs: from 8 s (22 atoms, 45 k-points) to 5.0 min (22 atoms, 896 k-points) on 4 vCPUs, summing to 15 min.", "Our DFT code, r²SCAN single point, 2 runs: 6 s (44 atoms, 440 k-points) and 32 s (176 atoms, 32 k-points, cell with vacuum) on one H100 GPU.", "Our DFT code, r²SCAN single point with band energies (110 atoms, 6 k-points, bands at 14 k-points, cell with vacuum): 7 s on one H100 GPU.", "Our DFT code, r²SCAN single point with band energies, 2 runs (cell with vacuum): 3.4 min (132 atoms, 12 k-points, bands at 17 k-points) and 14 min (176 atoms, 32 k-points, bands at 14 k-points) on 16 vCPUs (AMD EPYC).", "Our DFT code, HSE06 single point, 2 runs: 18 s (22 atoms, 3×3×3 k-mesh) and 68 min (66 atoms, 4 k-points, cell with vacuum) on 16 vCPUs.", "Our DFT code, HSE06 single point, 2 runs (6 k-points, cell with vacuum): 69 min (88 atoms) and 3.7 h (110 atoms) on 32 vCPUs (Intel Xeon).", "Our DFT code, r²SCAN single point with band energies (22 atoms, 3×3×3 k-mesh, bands at 1 k-point): 5 s on 4 vCPUs (AMD EPYC).", "Our DFT code, r²SCAN single point, 4 runs: from 23 s (22 atoms, 72 k-points) to 71 s (22 atoms, 132 k-points) on 4 vCPUs (Intel Xeon), summing to 3.4 min.", "Our DFT code, r²SCAN single point, 15 runs: from 36 s (88 atoms, 6 k-points, cell with vacuum) to 26 min (132 atoms, 40 k-points, cell with vacuum) on 16 vCPUs, summing to 94 min.", "Our DFT code, r²SCAN single point (176 atoms, 32 k-points, cell with vacuum): 24 s on one H100 GPU.", "Our DFT code, r²SCAN relaxation in a fixed cell, 5 runs (cell with vacuum): from 2.4 min (110 atoms, 3 k-points, 12 steps) to 12 min (176 atoms, 15 k-points, 8 steps) on 16 vCPUs, summing to 28 min.", "Together these used 223 vCPU-hours and 69 s of an H100.", "These runs were for 8 cuts of its faces together."]}}